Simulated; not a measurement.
{"formula": "Ag4MnSb2S6", "space_group": "P2_1/c", "property": "lattice thermal conductivity", "of": {"temperature_K": 300}, "method": {"name": "the phonons' Boltzmann equation with three-phonon, four-phonon and isotope scattering but none by spins, and wave-like tunnelling between branches, on forces from r²SCAN", "program": "The DFT code, phono3py 4.13 and FourPhonon 1.3, with our own scripts for the force constants", "known_error": "In our tests near 300 K, some in PBEsol, crystals that were too anharmonic for this method or had imaginary modes came out at 0.3 to 4 times the measured value."}, "notes": ["The forces are those of the antiferromagnetic state that was calculated, at 0 K. Heat that the spins carry is left out, and so is their scattering of phonons. That scattering would lower the lattice's part, above all where the spins are disordered. In our test at 300 K, MnF₂, MnO and MnTe, and NiO and Fe₂O₃ with a U, came out at 0.7 to 1.4 times their measured conductivities, but Cr₂O₃ at 3.4 times.", "An element's sites are numbered in the order in which the structure lists them.", "Wavevectors q are in the reciprocal axes of the conventional cell.", "The values leave out spin–orbit coupling.", "The remaining notes are on the crystal's structure and ground state.", "r²SCAN can choose the wrong magnetic order, or give one to a crystal that really has none."], "caution": "Some of these results are doubtful; see the notes after them.", "values": {"conductivity_W_per_m_K": null}, "structure": {"cell": {"a": 6.667, "b": 8.03, "c": 12.294, "beta": 120.91}, "sites": [["Ag", "4e", 0.2491, 0.2009, 0.3198], ["Ag", "4e", 0.2595, 0.5336, 0.022], ["Mn", "2a", 0, 0, 0], ["Sb", "4e", 0.3436, 0.6548, 0.3116], ["S", "4e", 0.101, 0.592, 0.7236], ["S", "4e", 0.2591, 0.2374, 0.6039], ["S", "4e", 0.3463, 0.6747, 0.514]], "relaxed_in": "r²SCAN", "starting_structure": "a measured one from the Crystallography Open Database"}, "ground_state": {"method": "r²SCAN", "program": "dft", "energy_above_hull_meV_per_atom": 17, "magnetic_order": "antiferromagnetic"}, "notes_on_the_results": {"notes": ["The conductivity isn't settled, since at 300 K the calculated widths of its phonons are on average 12.6% of their frequencies, and we trust this perturbation theory only up to 8%. Without four-phonon scattering, whose calculated rates are unsure once they are so high, the mean width would be 5.6%. The fitted force constants give no imaginary phonon.", "The solution itself came to 0.40 W/(m K), as a mean over directions. That and the figures below may be far off, and count as no values. In our tests, crystals that were too anharmonic mostly came out at 0.4 to 0.9 times their measured conductivities, but CuI at 4 times. The force constants were fitted to the forces in 70 randomly displaced supercells, with Born charges found by perturbation theory with PBEsol+U, on the crystal as relaxed in that, with a U of 3.9 eV on Mn.", "By direction, the solution came to 0.40 W/(m K) along a, 0.43 along b and 0.36 along c, and its principal values are 0.36, 0.41 and 0.43. The lowest lies 1° from c.", "The heat capacity is 1.79 MJ/(m³ K). In displacements as large as classical thermal motion's, the cubic forces are 24% of the harmonic ones. The strongest bonds set that figure, which says little of a loosely held atom. Over all the modes, most of which carry little heat, the phonons' widths are on average 12.6% of their frequencies, and would be 5.6% without four-phonon scattering. Four-phonon collisions make 24% of the scattering of those that carry the heat.", "Half of the heat is carried by phonons below 24 cm⁻¹, and nine tenths below 175, in a spectrum that reaches 343. Half is carried by free paths of over 6.2 nm, in modes that hold 0.39% of the heat capacity. Half is carried by phonons that are faster than 1.5 km/s, and half by those that live longer than 3.8 ps. These medians follow whichever modes still carry the heat, so more scattering can raise them.", "By frequency, in steps of 50 cm⁻¹ from zero, the shares of the heat are 64, 14, 10, 4, 2 and 2%, with 3% above 300. By branch, counted from the lowest at each wavevector, the first 6 carry 24, 24, 12, 0, 1 and 0%, and the other 72 together 38%.", "These are the 8 modes with the largest shares of the heat on this mesh of 245 wavevectors, each with its number of equivalent wavevectors, its frequency, speed and lifetime, and their joint share: branch 2 at q = (1/7, 1/7, −1/5), ×4, 20 cm⁻¹, 1.9 km/s, 12 ps, 4.6%; branch 1 at q = (0, 0, 1/5), ×2, 12 cm⁻¹, 1.8 km/s, 23 ps, 4.2%; branch 3 at q = (0, 0, 1/5), ×2, 19 cm⁻¹, 2.7 km/s, 9.8 ps, 3.8%; branch 1 at q = (1/7, 0, 0), ×2, 14 cm⁻¹, 1.5 km/s, 25 ps, 3.7%; branch 1 at q = (0, 1/7, 1/5), ×4, 14 cm⁻¹, 1.5 km/s, 17 ps, 3.6%; branch 2 at q = (0, 1/7, 1/5), ×4, 16 cm⁻¹, 1.9 km/s, 9.7 ps, 3.2%; branch 3 at q = (0, 1/7, 0), ×2, 23 cm⁻¹, 3.6 km/s, 4.7 ps, 3.1%; branch 2 at q = (0, 1/7, 0), ×2, 12 cm⁻¹, 1.8 km/s, 14 ps, 2.5%. The modes nearest Γ also stand for the longer waves that the mesh misses, so their shares, and those of the lowest frequencies, depend on the mesh. The four-phonon rates are sampled at random, so the lifetime and share of a mode that is scattered mostly that way can be far off.", "It would be 25% higher without four-phonon scattering, the same with one isotope of each element, and the same by relaxation times. Tunnelling between modes gives 53% of it, or 0.21 W/(m K), which is left out of the shares of the heat above. Our own correction for the longest sound waves, which phono3py's mesh samples poorly, gives 8% of the conductivity. In grains of 100 nm, whose walls scatter every phonon, it is 0.38 W/(m K), or 95% as much. That includes 0.21 W/(m K) of tunnelling, which was calculated again with the walls' scattering added to the modes' widths. Of the heat in those grains, tunnelling aside, half is carried below 27 cm⁻¹ and nine tenths below 186, and the lowest three branches carry 56%. With tunnelling, the conductivity within such a grain is 0.38 W/(m K) along a, 0.42 along b and 0.34 along c. Tunnelling isn't calculated again for the mean values without four-phonon scattering and with one isotope of each element, but is held at 0.21 W/(m K).", "By the fitted force constants, the lowest optical mode at Γ is 32 cm⁻¹, with 96% of its kinetic energy on Ag (62% on Ag2 and 34% on Ag1); and the lowest mode of the waves that double the cell, at q = (0, 0, 1/2), is 26 cm⁻¹, with 68% of its kinetic energy on Ag (37% on Ag1 and 31% on Ag2), 17% on Sb and 12% on S. Under 40 cm⁻¹ the fit can be off by tens of cm⁻¹, and can hide a weak instability. A mode can be low because its atoms are heavy, so these shares needn't show which atom is held most loosely.", "At 300 K its phonons are strongly damped. Heat then also shifts their frequencies, which is left out, and can change the value by a third or more.", "A separate calculation of its harmonic spectrum, by frozen waves, found no imaginary mode at its own wavevectors.", "The remaining notes are on the crystal's structure and ground state.", "Without a U, the gap in r²SCAN of a compound with moments on an open d shell can be several times too narrow."]}, "run_times": {"this_property": ["Drawing of randomly displaced supercells: 2 s on 4 vCPUs (Intel Xeon).", "r²SCAN single point, 74 runs (spin-polarised): from 33 s (78 atoms, 4 k-points) to 3.2 min (130 atoms, 9 k-points) on 16 vCPUs (AMD EPYC), summing to 1.7 h.", "PBEsol+U single point, 2 runs (26 atoms, spin-polarised): 15 s (24 k-points) and 50 s (72 k-points) on 16 vCPUs (AMD EPYC).", "PBEsol+U relaxation (26 atoms, 24 k-points, spin-polarised, 8 steps): 34 s on 16 vCPUs (AMD EPYC).", "PBEsol+U single point with band energies, 3 runs (26 atoms, 72 k-points, spin-polarised): from 34 s (bands at 15 k-points) to 73 s (bands at 80 k-points) on 16 vCPUs (AMD EPYC), summing to 2.9 min.", "PBEsol+U DFPT permittivity and Born charges with their ground state (26 atoms, 54 k-points, 360-point k-mesh for the field's response in a reduced basis, spin-polarised): 25 min on 32 vCPUs (Intel Xeon).", "phono3py and FourPhonon, phonon Boltzmann transport with three-phonon scattering and randomly sampled four-phonon processes, after a fit of force constants to given forces (26 atoms, 245 three-phonon q-points): 8.3 min on 16 vCPUs (AMD EPYC).", "Together these used 44 vCPU-hours."]}}